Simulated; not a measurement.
{"formula": "K2NiO2", "space_group": "I4/mmm", "property": "electric field gradients and quadrupole couplings", "method": {"name": "r²SCAN+U (U = 2.4 eV on Ni)", "program": "our DFT code", "known_error": "In our tests on 74 crystals, none a known magnet or with a U, 83 quadrupole couplings lay typically 10% from the measured ones, but small ones can be far off, and in four salts with nearly degenerate d orbitals Fe's Mössbauer splittings were mostly 1.6 to 3 times too large."}, "notes": ["The gradients are for atoms at rest. Vzz is the tensor's principal value of largest size. A coupling is the size of eQVzz/h, for the isotope's tabulated quadrupole moment Q (Stone, IAEA, INDC(NDS)-0833, 2021).", "The gradient at Ni is less sure than the known error says. In our repeats of gradients over 0.3 × 10²¹ V/m² that passed our other checks, our DFT code's and VASP's sizes differed by over a quarter at 17 of 48 sites of Ni and 12 of 44 of Ir, against 4% of all others.", "The gradients are those of the magnetic state, whose order, uneven filling of the orbitals or slight distortion can give a site a gradient or an asymmetry that the structure's symmetry forbids. Where it makes a site's atoms differ, the largest is given. An NQR line leaves out the hyperfine field of that order, which would split it.", "The remaining notes are on the crystal's structure and ground state.", "In our tests on oxides, the gap in r²SCAN with a U missed measured ones by 0.5 eV on average, and was about as often too wide as too narrow.", "r²SCAN+U can choose the wrong magnetic order, or give one to a crystal that really has none."], "caution": "The crystal's structure or ground state is in some doubt; see the notes after the results.", "values": {"sites": {"K": {"Vzz_1e21_V_per_m2": 1.75, "asymmetry": 0.0, "Vzz_axis": "along c (towards a neighbouring O)", "isotope": "39K", "quadrupole_coupling_size_MHz": 2.55, "highest_NQR_line_MHz": 1.27}, "Ni": {"Vzz_1e21_V_per_m2": 0.75, "asymmetry": 0.0, "isotope": "61Ni", "quadrupole_coupling_size_MHz": 2.95, "highest_NQR_line_MHz": 1.48}, "O": {"Vzz_1e21_V_per_m2": -0.172, "asymmetry": 0.0, "isotope": "17O", "quadrupole_coupling_size_MHz": 0.107, "highest_NQR_line_MHz": 0.032}}}, "structure": {"cell": {"a": 3.913, "c": 12.846}, "sites": [["K", "4e", 0, 0, 0.3431], ["Ni", "2a", 0, 0, 0], ["O", "4e", 0, 0, 0.1321]], "relaxed_in": "r²SCAN+U (U = 2.4 eV on Ni)", "starting_structure": "a measured one from the Crystallography Open Database"}, "ground_state": {"method": "r²SCAN+U", "program": "our DFT code", "energy_above_hull_meV_per_atom": 0, "magnetic_order": "antiferromagnetic"}, "notes_on_the_results": {"notes": ["The remaining notes are on the crystal's structure and ground state.", "The lowest calculated mixture of competing phases rests on the fitted energy of Ni, with which that metal's compounds are usually off by 0.1 eV for each of its atoms, and seldom by over 0.3. Alloys and other metal-rich compounds of Ni are left out in r²SCAN+U, and one of them might lower the mixture."]}, "run_times": {"this_property": ["Our DFT code, r²SCAN+U single point with electric field gradients (10 atoms, 200 k-points, spin-polarised): 39 s on 4 vCPUs (AMD EPYC)."]}}